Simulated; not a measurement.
{"formula": "Mg4TiPd5", "space_group": "P4/mmm", "property": "magnetic ground state among collinear orders", "method": {"name": "r²SCAN", "program": "dft", "known_error": "On metals with no moment on V to Ni or in an f shell in our tests, it told rightly whether a magnet has a net moment or is an antiferromagnet in 4 of 7, gave moments to 7 of 18 that have no magnetic order, and made weak magnets' moments several times too large. Its competing phases and elements may have used any of our builds. Put on one zero, their energies agreed within 0.13 meV per atom in nine of ten, but about one magnetic run in fifty ended in another state."}, "notes": ["The moments are spins alone, and a site's is that within a sphere whose radius is about 0.4 of its atom's shortest bond.", "r²SCAN can give a metal moments that are too large, or that the real one lacks, and can choose the wrong order."], "caution": "Some of these results are doubtful; see the notes after them.", "structure": {"cell": {"a": 3.017, "c": 17.224}, "sites": [["Mg", "2g", 0, 0, 0.2017], ["Mg", "2g", 0, 0, 0.4006], ["Ti", "1a", 0, 0, 0], ["Pd", "1d", 0.5, 0.5, 0.5], ["Pd", "2h", 0.5, 0.5, 0.0985], ["Pd", "2h", 0.5, 0.5, 0.3014]], "relaxed_in": "r²SCAN", "starting_structure": "a calculated one from the Alexandria database"}, "values": {"magnetic_order": "antiferromagnetic", "kind_of_order_is_decided_in_this_method": false, "net_moment_μB_per_formula_unit": 0.0, "site_moments_μB": {"Ti": [0.54, -0.54]}, "list_of_orders": [{"order": "parallel spins", "energy_meV_per_magnetic_atom": 0}, {"order": "the ground state's order (spins opposed in none of the Ti–Ti pairs at 3.02 Å, none at 4.27 Å and all at 17.22 Å)", "energy_meV_per_magnetic_atom": 1.1}, {"order": "spins opposed in 1/4 of the Ti–Ti pairs at 3.02 Å, half at 4.27 Å and none at 17.22 Å", "energy_meV_per_magnetic_atom": 22}, {"order": "spins opposed in half of the Ti–Ti pairs at 3.02 Å, all at 4.27 Å and all at 17.22 Å (0.4 μB on Ti)", "energy_meV_per_magnetic_atom": 24}]}, "ground_state": {"method": "r²SCAN", "program": "dft", "energy_above_hull_meV_per_atom": 4}, "notes_on_the_results": {"notes": ["By their coarse meshes of k-points, the list's energies can be several meV off.", "The magnetic order is undecided, since the lowest states are too close to rank with confidence. One of them has a net moment of 0.7 μB per formula unit, and the values are for another. Spins are parallel out to 17.06 Å, and opposed in all of the Ti–Ti pairs at 17.22 Å and in all at 17.49 Å. The spins form alternating (001) layers, 17.2 Å apart.", "This is the lowest state found from nine collinear starts. The list's distances and energies, per Ti, are from rougher runs with fewer k-points, on the structure relaxed from parallel spins. With the full k-points, and relaxed only where that promised a gain, this state lies 1.4 meV per Ti below parallel spins. Relaxing this order promised next to no gain, so its structure is the one to which the parallel start relaxed. The list leaves out further states, from +28 up."]}}